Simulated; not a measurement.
{"formula": "SrEuBr2F2", "space_group": "P4mm", "property": "magnetic ground state among collinear orders", "method": {"name": "r²SCAN+rVV10", "program": "dft", "known_error": "On compounds whose moments are Eu's in our tests, it told rightly whether a magnet has a net moment or is an antiferromagnet in 40 of 65, gave a net moment to 25 of the 51 antiferromagnets, and gave moments to all 6 that have no magnetic order. Its competing phases and elements may have used any of our builds. Put on one zero, their energies agreed within 0.13 meV per atom in nine of ten, but about one magnetic run in fifty ended in another state."}, "notes": ["The moments are spins alone, and a site's is that within a sphere whose radius is about 0.4 of its atom's shortest bond.", "r²SCAN can make the volume of a compound of divalent Eu 5% too small.", "r²SCAN puts europium's filled 4f states too high, so the real gap may be much wider than r²SCAN's."], "caution": "Some of these results are doubtful; see the notes after them.", "values": {"magnetic_order": "ferromagnetic", "kind_of_order_is_decided_in_this_method": false, "net_moment_μB_per_formula_unit": 7.0, "magnetisation_T": 0.64, "site_moments_μB": {"Eu": 6.77}, "list_of_orders": [{"order": "parallel spins", "energy_meV_per_magnetic_atom": 0}, {"order": "spins opposed in all of the Eu–Eu pairs at 4.18 Å, none at 5.91 Å and none at 7.28 Å", "energy_meV_per_magnetic_atom": 0.2}, {"order": "spins opposed in none of the Eu–Eu pairs at 4.18 Å, none at 5.91 Å and all at 7.28 Å", "energy_meV_per_magnetic_atom": 0.3}, {"order": "spins opposed in all of the Eu–Eu pairs at 4.18 Å, none at 5.91 Å and all at 7.28 Å", "energy_meV_per_magnetic_atom": 0.4}]}, "structure": {"cell": {"a": 4.182, "c": 7.281}, "sites": [["Sr", "1a", 0, 0, 0], ["Eu", "1b", 0.5, 0.5, 0.3761], ["Br", "1a", 0, 0, 0.5352], ["Br", "1b", 0.5, 0.5, 0.8314], ["F", "2c", 0.5, 0, 0.1858]], "relaxed_in": "r²SCAN+rVV10", "starting_structure": "a calculated one, made by putting other elements into a structure from the Materials Project or the Crystallography Open Database and relaxing it with the learned potential PET-OMat"}, "ground_state": {"method": "r²SCAN+rVV10", "program": "dft", "energy_above_hull_meV_per_atom": 0}, "notes_on_the_results": {"notes": ["By their coarse meshes of k-points, the list's energies can be several meV off.", "The lowest orders that were compared lie within 1 meV per magnetic atom of each other, so in this method the crystal would order only below about 10 K, if at all, unless other pairs of spins couple more strongly.", "The crystal's relaxation moved far from the starting structure.", "The crystal's strongest bonds, judged by their lengths, formed layers before its relaxation, and now form a three-dimensional network.", "The magnetic order is undecided, since the lowest states are too close to rank with confidence. One of them has opposed spins and no net moment, and the values are for another. The pairs that Br bridges at over 140° are Eu–Br–Eu at 7.28 Å (180°).", "This is the lowest state found from ten collinear starts. The list's distances and energies, per Eu, are from rougher runs with fewer k-points, on the structure relaxed from parallel spins. With the full k-points, and relaxed only where that promised a gain, the best other state lies 0.2 meV per Eu higher. The gap depends on the order: in r²SCAN+rVV10 and on the same k-points, another state, with opposed spins and no net moment, has a gap that is 0.12 eV wider. The list leaves out further states, from +0.8 up."]}}